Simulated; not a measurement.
{"formula": "Li2BaZrS4", "space_group": "I-42m", "property": "band gap", "method": {"name": "HSE06, without phonons or spin–orbit coupling, but for the values that name the coupling", "program": "dft", "known_error": "In our tests on 150 semiconductors to which it gave 1 to 4 eV, HSE06 missed the measured gap by 0.3 eV on average, and was up to about 1 eV too narrow in ionic ones."}, "notes": ["HSE06's band edges were sought on its k-mesh, at points where the ground state's bands lie at or near their edges, and where its own levels pointed to a narrower gap. So a place that symmetry doesn't fix is usually taken from those bands, and is only rough.", "Coordinates of k are in the reciprocal axes of the conventional cell."], "structure": {"cell": {"a": 6.81, "c": 8.341}, "sites": [["Li", "4d", 0, 0.5, 0.25], ["Ba", "2a", 0, 0, 0], ["Zr", "2b", 0, 0, 0.5], ["S", "8i", 0.2032, 0.2032, 0.3305]], "relaxed_in": "r²SCAN", "starting_structure": "a calculated one from the Alexandria database"}, "values": {"band_gap_eV": 3.62, "gap_type": "indirect", "valence_top_at": "zone-boundary point k = (0, 0, 1)", "conduction_bottom_at": "near k = (0.67, 0, 0)", "least_direct_gap_eV": 3.81, "least_direct_gap_at": "near k = (0.14, 0, 1)", "band_gap_with_spin_orbit_eV": 3.6}, "ground_state": {"method": "r²SCAN", "program": "dft", "energy_above_hull_meV_per_atom": 66, "band_gap_eV": 3.05, "magnetic_order": "none"}, "notes_on_the_results": {"notes": ["The gap with spin–orbit coupling is HSE06's, less the 0.02 eV that the coupling takes from the gap in r²SCAN on this structure."]}, "run_times": {"this_property": ["HSE06 single point with band energies (8 atoms, 3×3×3 k-mesh, bands at 6 k-points): 14 s on 16 vCPUs (Intel Xeon).", "r²SCAN+SOC single point with band energies (8 atoms, 75 k-points, with a search for the band edges over many further k-points): 17 s on 16 vCPUs (Intel Xeon).", "Together these used 8.3 vCPU-minutes.", "Of these, the runs added for a study of the band edges with spin–orbit coupling (methods run: r²SCAN+SOC) used 4.5 vCPU-minutes.", "A calculation may also rest on runs that weren't added for it."]}}